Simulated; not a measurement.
{"material": "amorphous Si₁₇Te₅₆Se₂₇", "nominal_atomic_percent": {"Se": 27.0, "Si": 17.0, "Te": 56.0}, "how_its_cells_were_made": "A learned potential (a NEP) cooled 6 melts of about 100 atoms (starting temperature 1200 K) at 0.7 K/ps, under 0.3 GPa, and another, PET-MAD, annealed them. VASP, in r²SCAN+rVV10 without spin, then relaxed each glass's atoms and volume at 0 K. The melts were cooled under a load, which was chosen to bring six trial glasses near their measured densities. So fast a quench leaves more disorder than a real glass has, and the composition may really crystallise or unmix.", "cells": 6, "density": {"method": "The volume that VASP's r²SCAN+rVV10 gave after the learned potential's quench.", "known_error": "It was about 4% under the measured density in 32 chalcogenide glasses and films.", "g_per_cm3": 4.69}, "thermal_conductivity": {"method": "Calculated by the harmonic theory of Allen and Feldman, in r²SCAN+rVV10 without spin, by our plane-wave PAW DFT code. That relaxed each cell's atoms again at its volume, to 0.003 eV/Å, and found its force constants by perturbation theory, at 300 eV and Γ. They were interpolated to 4×4×4 wavevectors, with the long-ranged forces of the Born charges. Those forces are left out in cells 2, 4, 5 and 6, and the levels there are smeared by 0.05 eV. A mode's diffusivity sums its couplings to the others by the heat flux, and we gave that sum's delta function a Gaussian's standard deviation of 0.32 to 0.33 meV, which is four spacings of the lower half of the modes. The modes have Bose–Einstein statistics, and the structure is frozen at every temperature. Anharmonicity, the long free paths of sound waves, any electrons' heat and a film's interfaces are left out.", "known_error": "It usually reads low, and it failed its check on changes. For about 35 chalcogenide glasses and films at room temperature, it gave a median of about 0.75 of the measured value, and 0.6 to 1.15 for eight in ten. Most bulk selenides read about 0.7, as did Ge₂Sb₂Te₅, the best-measured film, while one laboratory's films and two Te-rich glasses mostly read high. It followed the changes among bulk Ge–Ga–Se glasses, but among like tellurides it did worse than assuming none. Other temperatures are unchecked, and many such glasses soften or crystallise below 600 K.", "numerical_tests": "In tests on about ten chalcogenide cells, another k-point moved the value at 300 K by up to 4%, and the recommended 500 eV by about 1% at most. Leaving out the Born charges' forces lowered it by 2 to 6%. VASP's force constants, with our own sum, gave 7% more in one cell. Twice the atoms moved GeSe₂'s by −1 ± 3%.", "cautions": ["Some of these results are doubtful; see the notes after them."], "at_300_k_w_per_m_k": 0.12, "its_standard_error_over_the_cells": 0.002, "by_cell_at_300_k_w_per_m_k": {"1": 0.116, "2": 0.126, "3": 0.115, "4": 0.115, "5": 0.119, "6": 0.128}, "thermal_diffusivity_at_300_k_mm2_per_s": 0.107, "by_temperature_w_per_m_k": {"100 K": 0.112, "150 K": 0.116, "200 K": 0.118, "250 K": 0.119, "300 K": 0.12, "400 K": 0.121, "500 K": 0.121, "600 K": 0.121}, "notes_on_the_results": {"cautions": ["In cells 3, 4, 5 and 6, some interpolated modes away from Γ are imaginary, and are left out.", "Cell 2: Its response to a field was very uneven, or off by over 10% by the program's estimate, so it was run again without the field."]}}, "minimum_thermal_conductivity": {"method": "Cahill and Pohl's formula, for comparison, with the speeds of sound from Voigt's averages of VASP's r²SCAN+rVV10 elastic constants. For those a learned potential proposed how the ions follow a strain.", "known_error": "It reads high. For about 35 chalcogenides, the value at 300 K was a median 1.3 times the measured one, and 1.1 to 2.1 for eight in ten. Such cells' Young's moduli average about 14% under the measured ones, so the speeds are probably a little low.", "longitudinal_and_transverse_speeds_km_per_s": [2.16, 1.16], "at_300_k_w_per_m_k": 0.23, "at_high_temperature_w_per_m_k": 0.23}, "thermodynamics": {"method": "Our harmonic sums over the same r²SCAN+rVV10 modes of our DFT code, at constant volume.", "known_error": "They weren't checked against measurements. They leave out anharmonicity, expansion, the glass transition and the configurational entropy.", "heat_capacity_j_per_g_k": {"100 K": 0.183, "150 K": 0.21, "200 K": 0.225, "250 K": 0.234, "300 K": 0.24, "400 K": 0.246, "500 K": 0.249, "600 K": 0.251}, "vibrational_entropy_at_300_k_j_per_k_and_mole_of_atoms": 44.2, "zero_point_energy_mev_per_atom": 26.9}, "vibrations": {"method": "Our sums over the same harmonic r²SCAN+rVV10 modes and Allen–Feldman diffusivities of our DFT code, with the cells pooled. A participation ratio is 1 where all atoms share a mode's energy equally.", "known_error": "They weren't checked against measurements. In four cells of various glasses, VASP's wavenumbers agreed within about 5 cm⁻¹ (root mean square). So small a cell describes the lowest band poorly, and overstates a localised mode's participation ratio.", "columns": ["per cent of the modes", "their mean diffusivity in mm²/s", "per cent of the conductivity at 300 K", "their mean participation ratio at Γ", "per cent of the infrared intensity at Γ, by the Born charges of cells 1 and 3"], "by_wavenumber_per_cm": {"0 to 50": [22.3, 0.259, 57.6, 0.4, 3.1], "50 to 100": [28.2, 0.117, 32.8, 0.36, 7.3], "100 to 150": [15.2, 0.038, 5.5, 0.18, 6.7], "150 to 200": [13.6, 0.015, 1.9, 0.1, 4.5], "200 to 250": [3.6, 0.004, 0.1, 0.05, 1.1], "250 to 300": [0.2, 0.0, 0.0, 0.03, 0.0], "300 to 350": [3.6, 0.006, 0.2, 0.05, 8.2], "350 to 400": [5.6, 0.026, 1.1, 0.06, 49.2], "400 to 450": [4.8, 0.017, 0.6, 0.07, 13.9], "450 to 500": [2.8, 0.014, 0.3, 0.06, 5.9], "500 to 550": [0.1, 0.0, 0.0, 0.02, 0.0]}}, "run_times": ["r²SCAN+rVV10 relaxation, perturbation theory with a field and Allen–Feldman sums in our DFT code, 3 runs (100 atoms): 2,997 to 3,144 s each on 16 vCPUs (AMD EPYC).", "r²SCAN+rVV10 relaxation, perturbation theory and Allen–Feldman sums in our DFT code, 4 runs (100 atoms): 2,519 to 2,951 s each on 16 vCPUs (AMD EPYC)."]}